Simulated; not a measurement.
{"formula": "Y3WO7", "space_group": "C222_1", "property": "surface energy and band edges", "of": {"face": "(0 1 1)", "terminations": ["O, with 2 O at 0.15 Å beneath it as cut", "O, with 2 O at 0.15 Å beneath it as cut"]}, "method": {"name": "r²SCAN+U (U = 3 eV on W) on a slab", "program": "dft"}, "notes": ["Those differ slightly, which adds to the error of any difference between the runs, and can by itself fail a check.", "The cut breaks 12.6 Y–O (2.28 to 2.39 Å) and 2.1 W–O (2.01 Å) bonds per nm², for the two new faces together.", "The slab's two sides end in the same planes, but their atoms may lie differently, so its energy and stress are their means, and any pair of numbers has one for each.", "In the slab, the orbitals that have a U started from the crystal's own filling. The free atoms were slightly shaken. The outer ions' other fillings weren't searched, and one may lie lower.", "The slab is bare and stoichiometric. A learned potential (PET-OMat) chose its cut and starting positions, from which r²SCAN+U relaxed it, with its middle held.", "The values leave out spin–orbit coupling.", "The remaining notes are on the crystal's structure and ground state.", "The gap in r²SCAN+U may be too narrow, but a U on Mo or W can also open a gap in a crystal that is really a metal.", "The magnetic orders were compared without spin–orbit coupling, which is strong on W, and can change which is lowest.", "r²SCAN+U can choose the wrong magnetic order, or give one to a crystal that really has none.", "A U can give moments to a compound with one d electron that really has none, as it does the metal SrVO₃, and VO₂, whose ions really pair."], "caution": "Some of these results are doubtful; see the notes after them.", "values": {"mean_surface_energy_J_per_m2": null, "ionisation_energy_eV": null, "electron_affinity_eV": null}, "structure": {"cell": {"a": 7.409, "b": 10.46, "c": 7.416}, "sites": [["Y", "4a", 0.0027, 0, 0], ["Y", "8c", 0.2332, 0.2659, 0.7504], ["W", "4a", 0.5001, 0, 0], ["O", "4b", 0, 0.1312, 0.25], ["O", "4b", 0, 0.5736, 0.25], ["O", "4b", 0, 0.864, 0.25], ["O", "8c", 0.1972, 0.3771, 0.029], ["O", "8c", 0.1988, 0.3775, 0.4718]], "relaxed_in": "r²SCAN+U (U = 3 eV on W)", "starting_structure": "a calculated one from the Alexandria database", "slab": {"atoms": 88, "thickness_A": 12.1, "surface_cell": {"a": 7.41, "b": 12.82, "gamma": 90.0}}}, "ground_state": {"method": "r²SCAN+U", "program": "dft", "energy_above_hull_meV_per_atom": 15, "magnetic_order": "ferromagnetic", "kind_of_order_is_decided_in_this_method": false}, "notes_on_the_results": {"notes": ["The slab, or the cell that it's set against, may not have kept the crystal's state of spins and orbitals. So its figures are unreliable, and none is given as a value.", "The remaining notes are on the crystal's structure and ground state.", "The crystal's structure is within 0.1 Å of space group Cmcm.", "The lowest calculated mixture of competing phases rests on the fitted energy of W, with which that metal's compounds are usually off by 0.1 eV for each of its atoms, and seldom by over 0.3. Alloys and other metal-rich compounds of W are left out in r²SCAN+U, and one of them might lower the mixture.", "The magnetic order is undecided, since the lowest states are too close to rank with confidence.", "The gap depends on the order: in r²SCAN+U and on the same k-points, another state, with opposed spins and no net moment, has a gap that is 0.16 eV wider."], "on_the_method": {"known_error": "None applies, since it gives no value."}}, "run_times": {"this_property": ["The learned potential PET-OMat, first guess at the structure, which DFT may not use (22 atoms): 7 s on 4 vCPUs (Intel Xeon).", "The learned potential PET-OMat, screening and relaxations of candidate slabs, 4 runs: from 3.6 min (at most 200 atoms, 1 face) to 14 min (at most 96 atoms, 13 faces) on 16 vCPUs (AMD EPYC), summing to 28 min.", "r²SCAN+U relaxation in a fixed cell, 8 runs (spin-polarised): from 28 s (22 atoms, 48 k-points, 5 steps) to 7.3 min (88 atoms, 6 k-points, cell with vacuum, 9 steps) on 16 vCPUs (AMD EPYC), summing to 18 min.", "r²SCAN+U single point, 3 runs (22 atoms, spin-polarised): from 38 s to 53 s (both of those: 48 k-points) on 4 vCPUs (AMD EPYC), summing to 2.3 min.", "r²SCAN+U single point, 9 runs (spin-polarised, cell with vacuum): from 20 s (44 atoms, 4 k-points) to 3.8 min (66 atoms, 12 k-points) on 16 vCPUs (AMD EPYC), summing to 12 min.", "r²SCAN+U single point with band energies, 2 runs (66 atoms, bands at 20 k-points, spin-polarised, cell with vacuum): 2.0 min (12 k-points) and 3.2 min (16 k-points) on 16 vCPUs (AMD EPYC).", "r²SCAN+U single point with band energies (22 atoms, 36 k-points, bands at 1 k-point, spin-polarised): 26 s on 4 vCPUs (AMD EPYC).", "HSE06 single point with band energies (22 atoms, 36 k-points, bands at 1 k-point, spin-polarised): 85 s on 16 vCPUs (AMD EPYC).", "PBEsol+U single point, 2 runs (22 atoms, 8 k-points, spin-polarised): 13 s each on 4 vCPUs (AMD EPYC).", "PBEsol+U search for the lowest filling of the orbitals (22 atoms, 8 k-points, spin-polarised, light settings): 99 s on 4 vCPUs (AMD EPYC).", "HSE06 single point with band energies (22 atoms, 36 k-points, bands at 1 k-point, spin-polarised): 2.4 min on 16 vCPUs (AMD EPYC).", "HSE06 single point, 2 runs (44 atoms, 4 k-points, spin-polarised, cell with vacuum): 29 to 31 min each on 16 vCPUs (AMD EPYC).", "Together these used 34 vCPU-hours.", "These runs were for 3 cuts of its faces together."]}}